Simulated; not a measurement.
{"formula": "Bi4Ru6O19", "space_group": "P1", "property": "band gap", "method": {"name": "HSE06, without phonons or spin–orbit coupling", "program": "dft", "known_error": "In our one test on a magnet of a 4d or 5d metal HSE06's gap was about 2 eV wider than the measured one, and in 44 magnetic insulators of 3d metals it missed by 0.7 eV on average."}, "notes": ["Whether the gap is direct is judged in the zone of the magnetic cell, which is twice as large as the crystal's primitive cell and folds its bands.", "Spin–orbit coupling, which is left out, may change this gap.", "The remaining notes are on the crystal's structure and ground state.", "The magnetic orders were compared without spin–orbit coupling, which is strong on Ru, and can change which is lowest.", "r²SCAN can choose the wrong magnetic order, or give one to a crystal that really has none."], "caution": "Some of these results are doubtful; see the notes after them.", "values": {"band_gap_eV": 0.92, "gap_type": "direct", "least_direct_gap_eV": 0.92, "band_gap_with_spin_orbit_eV": null}, "structure": {"cell": {"a": 7.716, "b": 7.771, "c": 7.792, "alpha": 109.41, "beta": 109.27, "gamma": 109.14}, "sites": [["Bi", "1a", 0, 0, 0], ["Bi", "1a", 0.0005, 0.2897, 0.6867], ["Bi", "1a", 0.2981, 0.5948, 0.2796], ["Bi", "1a", 0.6106, 0.3103, 0.0102], ["Ru", "1a", 0.1181, 0.9284, 0.4788], ["Ru", "1a", 0.3461, 0.7977, 0.8414], ["Ru", "1a", 0.4798, 0.4294, 0.6225], ["Ru", "1a", 0.4884, 0.1555, 0.3514], ["Ru", "1a", 0.6239, 0.7993, 0.1186], ["Ru", "1a", 0.8455, 0.6615, 0.4906], ["O", "1a", 0.0349, 0.2995, 0.9879], ["O", "1a", 0.0466, 0.6735, 0.726], ["O", "1a", 0.2573, 0.9186, 0.3099], ["O", "1a", 0.2824, 0.236, 0.6694], ["O", "1a", 0.3026, 0.2896, 0.309], ["O", "1a", 0.3101, 0.561, 0.6169], ["O", "1a", 0.311, 0.6295, 0.9872], ["O", "1a", 0.3486, 0.9335, 0.683], ["O", "1a", 0.3551, 0.0467, 0.0436], ["O", "1a", 0.5961, 0.6017, 0.2374], ["O", "1a", 0.6351, 0.0012, 0.3592], ["O", "1a", 0.645, 0.5848, 0.9229], ["O", "1a", 0.6553, 0.2936, 0.655], ["O", "1a", 0.6623, 0.9734, 0.9835], ["O", "1a", 0.6797, 0.6584, 0.6198], ["O", "1a", 0.7138, 0.3573, 0.3437], ["O", "1a", 0.9274, 0.9627, 0.2717], ["O", "1a", 0.9758, 0.618, 0.3089], ["O", "1a", 0.9781, 0.9736, 0.6535]], "relaxed_in": "r²SCAN", "starting_structure": "a calculated one from the Alexandria database"}, "ground_state": {"method": "r²SCAN", "program": "dft", "energy_above_hull_meV_per_atom": 77, "band_gap_eV": 0.2, "band_gap_with_spin_orbit_eV": 0.15, "magnetic_order": "antiferromagnetic"}, "notes_on_the_results": {"notes": ["HSE06 can hold up moments and open a false gap in a compound of a 4d or 5d metal that is really a metal, as many ruthenates and molybdates are.", "HSE06 with spin–orbit coupling isn't set up here for magnets. The change that the coupling makes in r²SCAN would leave a gap of 0.87 eV, but what it does to this partly filled shell there needn't hold in HSE06.", "The remaining notes are on the crystal's structure and ground state.", "The crystal's relaxation began in space group I23 with 29 atoms in the primitive cell, and didn't keep that symmetry.", "Against the structure on which the magnetic orders were first compared, the lowest one's relaxation strains the crystal by up to 1.4% and shifts atoms by up to 0.60 Å.", "The ground state's band edges weren't searched for again with spin–orbit coupling, so its gap with that may be too wide."]}, "run_times": {"this_property": ["HSE06 single point with band energies, 2 runs (58 atoms, 8 k-points, spin-polarised): 5.7 min (bands at 7 k-points) and 7.9 min (bands at 10 k-points) on 32 vCPUs (AMD EPYC).", "PBEsol+U single point, 6 runs (58 atoms, 4 k-points, spin-polarised): 30 to 45 s each on 4 vCPUs (AMD EPYC), summing to 3.5 min.", "PBEsol+U search for the lowest filling of the orbitals (58 atoms, 4 k-points, spin-polarised, light settings): 2.2 min on 16 vCPUs (AMD EPYC).", "HSE06 single point with band energies (58 atoms, 8 k-points, bands at 10 k-points, spin-polarised): 35 min on 32 vCPUs (AMD EPYC).", "Together these used 27 vCPU-hours."]}}